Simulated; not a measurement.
{"formula": "Sn3AsSe2", "space_group": "I4/mmm", "property": "relaxed structure and formation energy", "method": {"name": "r²SCAN+rVV10", "program": "dft"}, "notes": ["A learned potential took the relaxation's first steps, and DFT finished it. No distortion of lower symmetry was looked for, except any that an order of spins or orbitals brings, so the crystal may be unstable against one.", "The values with spin–orbit coupling rest on a further run, with no atom moved. All the others leave it out.", "The hull is built from a list of measured and predicted phases of these elements, in the same method. Most of those were relaxed by a learned potential and then loosely by DFT, which in a few left the potential's cell as it was.", "The states at the Fermi level are averaged over about 0.1 eV.", "A label such as Sn1 counts that element's sites, in the structure's order.", "The formation energy is relative to grey Sn, grey As and trigonal Se.", "Our list of phases has no other structure of this formula, so none was compared."], "values": {"formation_energy_eV_per_atom": -0.298, "energy_above_hull_meV_per_atom": 52, "cohesive_energy_eV_per_atom": 3.44, "band_gap_eV": 0.0, "states_at_fermi_level_per_eV_per_atom": 0.3, "unenhanced_sommerfeld_coefficient_mJ_per_K2_per_mol_of_atoms": 0.7, "density_g_per_cm3": 6.36, "volume_Å3_per_atom": 25.64, "magnetic_order": "none", "formation_energy_with_spin_orbit_eV_per_atom": -0.29, "band_gap_with_spin_orbit_eV": 0.0, "states_at_fermi_level_with_spin_orbit_per_eV_per_atom": 0.3, "dimensions_of_bonding": 3, "is_polar": false, "nearest_neighbours_Å": {"Sn–As": 2.89, "Sn–Se": 2.93}, "neighbours": {"Sn1": "4 As at 2.93 Å and 2 Se at 2.95 Å [SnAs₄Se₂ octahedron]", "Sn2": "1 As at 2.89 Å and 5 Se (4 at 2.93 and 1 at 3.13 Å) [SnAsSe₅ octahedron]", "As": "6 Sn (2 at 2.89 and 4 at 2.93 Å)", "Se": "6 Sn (4 at 2.93, 1 at 2.95 and 1 at 3.13 Å)"}, "lowest_mixture_of_other_formulas": [{"formula": "SnSe", "space_group": "Pnma", "share_of_atoms": 0.667, "formation_energy_eV_per_atom": -0.478, "structure_is_from": "the Materials Project"}, {"formula": "SnAs", "space_group": "I4mm", "share_of_atoms": 0.333, "formation_energy_eV_per_atom": -0.094, "structure_is_by_analogy": true}], "energy_above_that_mixture_meV_per_atom": 52}, "structure": {"cell": {"a": 4.14, "c": 17.946}, "sites": [["Sn", "2a", 0, 0, 0], ["Sn", "4e", 0, 0, 0.3392], ["As", "2b", 0, 0, 0.5], ["Se", "4e", 0, 0, 0.1646]], "relaxed_in": "r²SCAN+rVV10", "before_relaxation": {"source": "a calculated one from the Alexandria database", "space_group": "I4/mmm", "cell": {"a": 4.183, "c": 18.155}, "sites": [["Sn", "2a", 0, 0, 0], ["Sn", "4e", 0, 0, 0.3395], ["As", "2b", 0, 0, 0.5], ["Se", "4e", 0, 0, 0.1669]]}}, "notes_on_the_results": {"notes": ["Through its 4 As and 2 Se, Sn1 shares edges with 12 Sn, and corners with 6 Sn (Sn–As/Se–Sn 180°). Through its 1 As and 5 Se, Sn2 shares edges with 12 Sn, and corners with 6 Sn (Sn–As/Se–Sn 177 to 180°).", "No lower state came from starting with parallel or opposed spins."], "on_the_method": {"known_error": "On compounds with a large volume per atom in our tests, it missed measured formation enthalpies by 0.06 eV per atom and volumes by 1.7% on average. Its competing phases and elements may have used any of our builds. Put on one zero, their energies agreed within 0.13 meV per atom in nine of ten, but about one magnetic run in fifty ended in another state."}}, "run_times": {"relaxation_and_ground_state": ["The learned potential PET-MAD, first guess at the structure, which DFT may not use (6 atoms): 11 s on 4 vCPUs (Intel Xeon).", "r²SCAN+rVV10 single point, 6 runs: from 7 s (6 atoms, 243 k-points, light settings) to 18 s (12 atoms, 100 k-points, spin-polarised, light settings) on 4 vCPUs (AMD EPYC), summing to 61 s.", "r²SCAN+rVV10 single point, 2 runs (12 atoms, 100 k-points, spin-polarised, light settings): 7 s each on 16 vCPUs (AMD EPYC).", "r²SCAN+rVV10 relaxation (6 atoms, 243 k-points, 7 steps): 19 s on 4 vCPUs (AMD EPYC).", "r²SCAN+rVV10 relaxation (6 atoms, 576 k-points, 6 steps): 10 s on 16 vCPUs (AMD EPYC).", "r²SCAN+rVV10 single point with band energies (6 atoms, 400 k-points, bands at 157 k-points): 7 s on 16 vCPUs (AMD EPYC).", "r²SCAN+rVV10 single point with density of states (6 atoms, 147 k-points, 1,176-point k-mesh for the density of states): 17 s on 4 vCPUs (AMD EPYC).", "r²SCAN+rVV10+SOC single point with density of states (6 atoms, 147 k-points, 1,176-point k-mesh for the density of states): 15 s on 16 vCPUs (AMD EPYC).", "Together these used 19 vCPU-minutes."]}}